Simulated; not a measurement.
{"property": "core-level binding energies and their shifts (XPS)", "surface": "hydroxylated β-Ga₂O₃(010), with 5.8 terminal OH and 5.8 bridging OH per nm²", "species": "What this step leaves on the surface.", "step": "First ligand exchange, on hydroxylated β-Ga₂O₃(010), with 5.8 terminal OH and 5.8 bridging OH per nm²: TiCl₄ binds at O–H and loses Cl as HCl", "equation": "O–H* + TiCl₄ → O–TiCl₃* + HCl", "notation": "A star marks what is bound to the surface.", "molecules": ["TiCl₄, titanium tetrachloride", "HCl, hydrogen chloride"], "structure_from": "r²SCAN+rVV10 in our DFT code relaxed it, after a search with a learned potential. In that functional the step's energy is -1.41 eV, where a negative one is downhill. That doesn't show that the step occurs, and the product may have lower forms.", "series": ["Core levels after a step on several surfaces: TiCl₄ binds at X–H and loses Cl as HCl, changing the surface", "Core levels after a step on hydroxylated β-Ga₂O₃(010), with 5.8 terminal OH and 5.8 bridging OH per nm²: MCl₄ binds at O–H and loses Cl as HCl, changing the central atom M", "Core levels after a step on hydroxylated β-Ga₂O₃(010), with 5.8 terminal OH and 5.8 bridging OH per nm²: TiL₄ binds at O–H and loses L as HL, changing the ligand L"], "slab": "The slab was cut from the bulk crystal, with 6 planes, of which the lowest 2 are held. Water was split on it, at places that were sought with the learned potential PET-MAD and ranked in r²SCAN+rVV10. Its back has the same ending, which is held too. Here its cell has 88 O, 48 Ga, 31 H, Ti and 3 Cl in all, on 1.37 nm², which makes 0.73 of the added species per nm². The clean face is metastable, as a rearranged form of a slab of 168 atoms lies about 0.9 eV lower in r²SCAN+rVV10.", "definition": "A binding energy is the energy that takes one electron out of that atom's core shell, with the other electrons relaxed and the nuclei held, as in the main line of an X-ray photoelectron spectrum (XPS). It counts from the clean face's vacuum level, with the substrate's own lines held where they are on the clean face, as spectra are aligned in practice. A measured spectrum counts from the sample's Fermi level, and so lies several eV lower, so it's the distances between the lines here, the substrate's included, that compare with one. A shift is this line less the other, so that a positive one is a higher binding energy. Its initial-state part is the change in the depth of the shell's Kohn–Sham level without a hole, and its final-state part is the rest, which is negative where the hole is better screened. Satellites, multiplets and vibrations are left out.", "method": "Plane-wave PAW DFT in VASP 6.6.1, in r²SCAN, HSE06 and PBEsol, all on that one structure, with a cutoff of 450 eV, real-space projectors, Gaussian smearing of 0.05 eV, the Γ point, and the Coulomb kernel cut off across the vacuum. The PAW files are O, Ga_d, H, Ti_sv and Cl_GW. Each energy is the difference of two self-consistent total energies, with and without the hole (ΔSCF). The hole is spherical and has no spin, and the rest of the core is frozen. The runs have no spin. The electron leaves the slab. Our own classical correction turns the thin slab, with a hole in every cell, into a thick solid with one hole. It treats the hole as a charge in a layered dielectric (after Komsa and Pasquarello, Phys. Rev. Lett. 110, 095505, 2013), whose permittivity is the slab's own answer to a field in r²SCAN. With a hole the bands' fillings are held, with few or no empty bands, so VASP's warnings of too few bands and of their order are expected. The energy is minimised until a step gains under 3 meV, or for at most 16 steps (twice, if those still gain over 30), in PBEsol from the ground state's orbitals, and then in each other functional from the last one's. That aims at the state which grows out of the ground state, though where the hole pulls an empty level down, electrons can drift into it. Charges are Bader's, from critic2, and count the hole's own. They're only a rough guide to a shift, since a hole makes its atom's basin swell, and the border between two atoms of one element moves easily. So a species' gain of Bader electrons overstates what the hole draws from the slab, most of all where its atom is bonded to the surface. A bond here is a distance within about 0.4 Å of the sum of two covalent radii.", "scale": "The calculation gives only differences, so each functional is made to match one measured line of each element, which no shift depends on: Ti 2p3/2 at 453.8 eV from the Fermi level in titanium (as given by the X-Ray Data Booklet), with HSE06 made to match r²SCAN on TiCl4 gas instead; Cl 2p3/2 at 207.39 eV in HCl gas (as given by Beach, 1985); O 1s at 539.9 eV in H2O gas (as given by Ozaki et al., 2016); Ga 2p3/2 at 1116.4 eV from the Fermi level in gallium (as given by the X-Ray Data Booklet), with HSE06 made to match r²SCAN on GaMe3 gas instead. ", "known_errors": "Our lab check was on OH, water and small molecules on oxides, half of them on TiO₂. r²SCAN missed 14 measured shifts between two lines of one element in one sample by 0.30 eV on average, or 11% of their mean size (HSE06 by 0.31 eV and PBEsol by 0.29 eV), and by 1.1 at most, and had the right sign in 14 of the 14 of 0.2 eV or more. It missed 4 distances between lines of unlike elements by 0.34 eV on average, or 0.16% (HSE06 by 0.26 eV and PBEsol by 0.53 eV), and by 0.5 at most. That met our own marks. It had no case like this one, with such a species on this sort of substrate, so these values' errors may be larger. A transition metal's own line in a compound is less sure: r²SCAN missed 6 measured shifts of Ti, Cr, Fe and Co between gases by 0.45 eV on average, or 18% (HSE06 by 0.30 eV). The scale of Ti and Ga is set in a metallic crystal, and carries over to other materials less well. On such scales r²SCAN's binding energies of gases were off from measurements by -0.1 to +0.1 eV for Sn, -1.2 to -0.3 eV for Ti, -1.1 to -0.3 eV for Cr, +0.3 to +0.4 eV for Fe and +0.2 to +0.9 eV for Co (at most 0.3%), and no other element was tested. A distance between such a line and another element's has that error too, and shifts between like compounds should be surer. On the molecules by which we chose the PAW files, r²SCAN's shifts differed on average from those of all-electron PySCF, whose whole core relaxes, by 0.09 eV for Ti (3%; 3 molecules; 0.10 eV in the final-state part alone), 0.09 eV for Cl (3%; 7 molecules; 0.03 eV in the final-state part alone), 0.03 eV for O (2%; 8 molecules; 0.05 eV in the final-state part alone) and 0.04 eV for Ga (2%; 4 molecules; 0.29 eV in the final-state part alone). In tests on a few insulators and semiconductors, a line moved by 0.03 eV on average and 0.16 at most with the holes twice as far apart, at the same coverage (21 holes, in PBEsol); by 0.03 eV on average and 0.10 at most with a thicker slab (9 holes, in PBEsol); by 0.01 eV on average and 0.08 at most with a finer k-mesh (15 holes, in PBEsol); by 0.03 eV on average and 0.13 at most with a cutoff of 600 eV and exact projectors (9 holes, in r²SCAN). Between our thin slabs of one compound, the distance of the substrate's own lines from each other varies by up to about 0.4 eV (0.7 in SrTiO₃). No shift of a surface species from a free molecule was checked against measurements, and such a one also has the error of the face's vacuum level. The lines are for this coverage, and include the field of the species in the other cells. In three PBEsol tests outside metals, a quarter of the coverage moved a line by 0.14 to 0.37 eV, or 14 to 27% of the species' change to the vacuum level. A line also depends on its structure: bonds 0.02 Å shorter moved one molecule's Hf 4f by 0.22 eV.", "doubts_on_the_structure": ["Each line's atom is described by its bonds in the structure that was used."], "substrate": {"about": "Its own lines are of a hole on one atom near the clean slab's middle, which is only 6 Å under its outermost atoms, moved by their initial-state shifts to the mean of that element's atoms there.", "binding_energy_eV": {"Ga 2p3/2": {"r²SCAN": 1122.49, "HSE06": 1122.66, "PBEsol": 1122.23}, "O 1s": {"r²SCAN": 535.74, "HSE06": 535.76, "PBEsol": 535.77}}, "standard_deviation_of_those_atoms'_levels_in_r²SCAN_eV": {"Ga": 0.1, "O": 0.19}, "electronic_permittivity_in_the_slab's_middle_in_r²SCAN": 3.7, "change_of_the_vacuum_level_from_the_clean_face's_in_r²SCAN_eV": 0.61}, "lines": [{"line": "Ti 2p3/2", "atom": "Ti1", "which_is": "Ti in Cl3Ti, bonded to 3 Cl, and to 3 O of the surface", "atoms_like_it_with_itself": 1, "bond_lengths_ang": {"Cl": [2.27, 2.31, 2.34], "surface O": [1.88, 2.07, 2.11]}, "height_over_the_clean_face's_outermost_heavy_atom_ang": 0.1, "rerun": "So r²SCAN and HSE06 were run again from r²SCAN's own ground state, which stops sooner, with less of that transfer, and those are the values here. Where a transfer is real, the first value may be the better one. PBEsol's correction for the images takes the new dipole too. At first r²SCAN gave 463.30 eV.", "doubt": "Its energy was slow to settle, probably as electrons drifted into a level that the hole pulls down. So every functional's value may include some or all of that transfer, and a measured line may be split, or lie higher. ", "binding_energy_eV": {"r²SCAN": 463.42, "HSE06": 463.71, "PBEsol": 462.87}, "shifts": [{"from": "free TiCl4's Ti bonded to 4 Cl", "eV": {"r²SCAN": -1.54, "HSE06": -1.25, "PBEsol": -1.68}, "initial-state_part_in_r²SCAN_eV": -0.08, "final-state_part_in_r²SCAN_eV": -1.46}], "in_r²SCAN": {"bader_charge_without_and_with_the_hole_e": [2.2, 1.93], "species'_gain_of_bader_electrons_with_the_hole": 0.63, "correction_for_the_hole's_images_already_included_eV": 2.53}}, {"line": "Cl 2p3/2", "atom": "Cl2", "which_is": "Cl in Cl3Ti, bonded to Ti", "atoms_like_it_with_itself": 2, "bond_lengths_ang": {"Ti": [2.27]}, "height_over_the_clean_face's_outermost_heavy_atom_ang": 2.2, "binding_energy_eV": {"r²SCAN": 203.56, "HSE06": 203.66, "PBEsol": 203.54}, "shifts": [{"from": "free TiCl4's Cl bonded to Ti", "eV": {"r²SCAN": -2.47, "HSE06": -2.41, "PBEsol": -2.49}, "initial-state_part_in_r²SCAN_eV": -1.39, "final-state_part_in_r²SCAN_eV": -1.08}], "in_r²SCAN": {"bader_charge_without_and_with_the_hole_e": [-0.58, 0.08], "species'_gain_of_bader_electrons_with_the_hole": 0.28, "correction_for_the_hole's_images_already_included_eV": 2.74}}, {"line": "Cl 2p3/2", "atom": "Cl3", "which_is": "Cl in Cl3Ti, bonded to Ti", "atoms_like_it_with_itself": 1, "bond_lengths_ang": {"Ti": [2.34]}, "hydrogen_bonds": ["accepted from O, 2.37 Å from the H"], "height_over_the_clean_face's_outermost_heavy_atom_ang": 0.3, "binding_energy_eV": {"r²SCAN": 204.0, "HSE06": 204.07, "PBEsol": 203.93}, "shifts": [{"from": "free TiCl4's Cl bonded to Ti", "eV": {"r²SCAN": -2.03, "HSE06": -1.99, "PBEsol": -2.1}, "initial-state_part_in_r²SCAN_eV": -0.89, "final-state_part_in_r²SCAN_eV": -1.14}], "in_r²SCAN": {"bader_charge_without_and_with_the_hole_e": [-0.62, 0.04], "species'_gain_of_bader_electrons_with_the_hole": 0.25, "correction_for_the_hole's_images_already_included_eV": 2.56}}, {"line": "O 1s", "atom": "O4", "which_is": "surface O bonded to H and Ga, and to Ti of the species", "atoms_like_it_with_itself": 2, "bond_lengths_ang": {"H": [0.96], "Ga": [1.94], "species Ti": [2.07]}, "height_over_the_clean_face's_outermost_heavy_atom_ang": -0.4, "binding_energy_eV": {"r²SCAN": 537.35, "HSE06": 537.4, "PBEsol": 537.26}, "shifts": [{"from": "the substrate's own line", "eV": {"r²SCAN": 1.61, "HSE06": 1.64, "PBEsol": 1.49}, "initial-state_part_in_r²SCAN_eV": 0.96, "final-state_part_in_r²SCAN_eV": 0.65}], "in_r²SCAN": {"bader_charge_without_and_with_the_hole_e": [-1.27, -0.88], "correction_for_the_hole's_images_already_included_eV": 2.51}}, {"line": "O 1s", "atom": "O5", "which_is": "surface O bonded to 2 Ga, and to Ti of the species", "atoms_like_it_with_itself": 1, "bond_lengths_ang": {"Ga": [1.86, 1.97], "species Ti": [1.88]}, "height_over_the_clean_face's_outermost_heavy_atom_ang": -1.8, "binding_energy_eV": {"r²SCAN": 535.99, "HSE06": 536.03, "PBEsol": 536.0}, "shifts": [{"from": "the substrate's own line", "eV": {"r²SCAN": 0.25, "HSE06": 0.27, "PBEsol": 0.23}, "initial-state_part_in_r²SCAN_eV": 0.54, "final-state_part_in_r²SCAN_eV": -0.29}], "in_r²SCAN": {"bader_charge_without_and_with_the_hole_e": [-1.21, -0.77], "correction_for_the_hole's_images_already_included_eV": 2.45}}], "agreement_of_the_functionals": {"shifts_whose_sign_they_agree_on": 5, "shifts_whose_sign_they_disagree_on": 0, "their_mean_span": "0.16 eV, or 10% of the shifts' mean size"}, "clean_face's_top_atoms'_binding_energies_in_r²SCAN_eV": ["O bonded to H and Ga, 0.2 Å deep: 536.30", "O bonded to H and Ga, 0.6 Å deep: 536.90", "O bonded to H and 2 Ga, 1.7 Å deep: 536.92", "O bonded to 3 Ga, 1.9 Å deep: 535.66", "O bonded to 4 Ga, 3.3 Å deep: 535.92"], "structure": {"about": "In Å, with z along the outward normal. The atoms with lines are numbered, and the rest of the species and the slab's nearest atoms follow.", "cell_ang": [[11.595, 0.0, 0.0], [-2.913, 11.854, 0.0], [0.0, 0.0, 24.0]], "atoms": ["Ti1 0.00 0.00 0.00", "Cl2 -0.95 -0.05 2.06", "Cl3 1.58 -1.71 0.23", "O4 -1.43 -1.41 -0.47", "O5 0.16 0.20 -1.87", "Cl 1.52 1.66 0.49", "H -1.76 -1.84 0.33", "Ga 0.21 -0.83 -3.41", "Ga -2.52 -1.68 -2.06", "Ga -0.09 2.15 -2.04", "O -1.21 1.65 -0.50", "H 0.59 -3.40 -1.08", "H -2.45 0.67 -1.21", "O -2.90 0.20 -1.94", "H -1.36 2.29 0.21", "H 3.49 0.71 -1.18", "Ga 3.29 -1.71 -1.95", "O 1.39 2.24 -3.38", "O 3.01 0.20 -1.90", "H 4.44 -1.65 0.21", "H 4.20 2.56 -0.06", "O -1.27 2.13 -3.50", "O -2.86 -3.51 -1.88", "O -1.40 -1.68 -3.53", "O 1.77 -1.79 -3.37", "O 0.18 0.19 -4.94", "O 0.17 -3.66 -1.92", "O 2.92 -3.57 -1.94", "O 4.60 1.82 -0.51", "O 4.72 -1.68 -0.71"]}, "run_times": ["the ground state of a slab in VASP, in PBEsol and then r²SCAN and then HSE06, with its answer to a field (171 atoms): 4,720 s on 16 vCPUs (Intel Xeon).", "a core hole of a slab in VASP, in PBEsol and then r²SCAN and then HSE06, 5 runs (171 atoms): 3,202 to 6,460 s each on 16 vCPUs (AMD EPYC, Intel Xeon).", "a core hole of a slab in VASP, in r²SCAN and then HSE06 (171 atoms): 5,535 s on 16 vCPUs (AMD EPYC)."]}